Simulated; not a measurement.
{"formula": "Be2Si2As3P", "space_group": "C2", "property": "surface energy and band edges", "of": {"face": "(1 1 -1)", "terminations": ["BeAs, with SiAs at 0.12 Å beneath it as cut", "BeSiAsP, with SiAs at 1.81 Å beneath it as cut"]}, "method": {"name": "r²SCAN on a slab, with HSE06 for the band edges that are marked so", "program": "dft", "known_error": "In our tests on ten faces, ionisation energies were on average 0.4 eV off in HSE06 and 0.8 in r²SCAN, and up to 1.1 and 1.7 too low (MgO), and seven faces' affinities 0.3 and 0.4 eV off on average, and up to 0.9 and 1.2; the surface energy is untested."}, "notes": ["The band edges are the crystal's own, and leave out the face's states in the gap, which either side may hold.", "The cut breaks 5.1 Si–As (2.35 to 2.36 Å), 2.5 Be–As (2.25 Å) and 2.5 Be–P (2.18 Å) bonds per nm², for the two new faces together.", "The slab's two sides differ, so its energy and stress are their means, and any pair of numbers is in the order of the terminations.", "The slab is bare and stoichiometric. A learned potential (PET-OMat) chose its cut and starting positions, from which r²SCAN relaxed it, with its middle held. A reconstruction may have been missed.", "The remaining notes are on the crystal's structure and ground state.", "The gap in r²SCAN is typically 20 to 30% too narrow, by our tests."], "structure": {"cell": {"a": 11.766, "b": 5.283, "c": 5.275, "beta": 116.52}, "sites": [["Be", "4c", 0.1219, 0, 0.8638], ["Si", "4c", 0.1232, 0.5138, 0.379], ["As", "2a", 0, 0.2419, 0], ["As", "4c", 0.25, 0.2577, 0.7682], ["P", "2b", 0, 0.7697, 0.5]], "relaxed_in": "r²SCAN", "starting_structure": "a calculated one from the Open Quantum Materials Database", "slab": {"atoms": 40, "thickness_A": 18.7, "surface_cell": {"a": 6.45, "b": 6.46, "gamma": 109.3}}}, "values": {"mean_surface_energy_J_per_m2": 1.05, "ionisation_energy_eV": [5.41, 5.47], "electron_affinity_eV": [4.16, 4.22], "ionisation_energy_hse06_eV": [5.62, 5.69], "electron_affinity_hse06_eV": [4.02, 4.09], "empty_surface_states_below_conduction_bottom_eV": 0.64, "mean_tensile_surface_stress_averaged_over_directions_N_per_m": 0.7, "outer_atoms_move_out_from_slab_middle_A": [{"As": 0.1, "Be": -0.48}, {"As": 0.31, "Be": -0.4, "Si": -0.41, "P": 0.02}]}, "ground_state": {"method": "r²SCAN", "program": "dft", "energy_above_hull_meV_per_atom": 4, "magnetic_order": "none"}, "notes_on_the_results": {"notes": ["Another cut of this face gives 1.04 J/m², as the mean of its two sides."]}, "run_times": {"this_property": ["The learned potential PET-OMat, first guess at the structure, which DFT may not use (8 atoms): 9 s on 4 vCPUs (AMD EPYC).", "The learned potential PET-OMat, screening and relaxations of candidate slabs, 3 runs (at most 128 atoms): from 50 s (1 face) to 4.5 min (15 faces) on 16 vCPUs (AMD EPYC), summing to 6.8 min.", "r²SCAN single point, 25 runs: from 13 s (24 atoms, 16 k-points, cell with vacuum) to 3.5 min (80 atoms, 54 k-points, cell with vacuum) on 16 vCPUs (AMD EPYC), summing to 20 min.", "r²SCAN single point, 8 runs: from 11 s (8 atoms, 112 k-points) to 38 s (16 atoms, 120 k-points) on 4 vCPUs (AMD EPYC), summing to 2.9 min.", "r²SCAN relaxation in a fixed cell, 8 runs (cell with vacuum): from 13 s (24 atoms, 9 k-points, 5 steps) to 1.9 min (80 atoms, 12 k-points, 6 steps) on 16 vCPUs (AMD EPYC), summing to 5.3 min.", "r²SCAN single point with band energies, 4 runs (cell with vacuum): from 49 s (40 atoms, 25 k-points, bands at 20 k-points) to 2.0 min (80 atoms, 15 k-points, bands at 17 k-points) on 16 vCPUs (AMD EPYC), summing to 5.3 min.", "r²SCAN single point with band energies, 2 runs (8 atoms, bands at 1 k-point): 7 s (48 k-points) and 10 s (5×5×5 k-mesh) on 4 vCPUs (AMD EPYC).", "HSE06 single point with band energies, 2 runs (8 atoms, 5×5×5 k-mesh, bands at 1 k-point): 25 to 43 s each on 16 vCPUs.", "HSE06 single point, 4 runs (cell with vacuum): from 35 s (24 atoms, 9 k-points) to 2.1 min (48 atoms, 8 k-points) on 16 vCPUs (AMD EPYC), summing to 5.0 min.", "Together these used 12 vCPU-hours.", "These runs were for 6 cuts of its faces together."]}}